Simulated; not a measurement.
{"formula": "C6H16N2O7P2Zn", "space_group": "P-1", "property": "refractive index and optical absorption", "method": {"name": "r²SCAN+rVV10 by independent particles, moved to HSE06's gap, without excitons, local fields, phonons or spin–orbit coupling", "program": "dft", "known_error": "In our tests on 54 crystals with direct gaps over 1.2 eV, it missed the refractive index measured below the gap by 3% on average, while Abbe numbers were about a quarter too high, and absorption near the edge was often only half the measured."}, "notes": ["The onsets share the error of HSE06's gap. In our tests on 19 crystals other than halides to which it gave over 6 eV, HSE06 missed the measured gap, mostly an edge of absorption, by 0.65 eV on average, and was usually too narrow.", "Coordinates of k are in the reciprocal axes of the conventional cell.", "The remaining notes are on the crystal's structure and ground state.", "The gap in r²SCAN+rVV10 is typically 20 to 30% too narrow, by our tests."], "structure": {"cell": {"a": 8.307, "b": 8.695, "c": 8.796, "alpha": 64.4, "beta": 86.28, "gamma": 79.35}, "sites": [["N", "2i", 0.1413, 0.4713, 0.4019], ["N", "2i", 0.3514, 0.9731, 0.0943], ["H", "2i", 0.0211, 0.2842, 0.389], ["H", "2i", 0.0772, 0.2471, 0.5962], ["H", "2i", 0.0928, 0.5633, 0.2815], ["H", "2i", 0.1099, 0.93, 0.1391], ["H", "2i", 0.163, 0.9202, 0.6303], ["H", "2i", 0.1924, 0.4671, 0.6334], ["H", "2i", 0.1947, 0.9851, 0.2864], ["H", "2i", 0.2273, 0.6556, 0.4566], ["H", "2i", 0.2658, 0.947, 0.8887], ["H", "2i", 0.2958, 0.2926, 0.3339], ["H", "2i", 0.3202, 0.1518, 0.8405], ["H", "2i", 0.3239, 0.8372, 0.5895], ["H", "2i", 0.3621, 0.3084, 0.5153], ["H", "2i", 0.3897, 0.8373, 0.1702], ["H", "2i", 0.444, 0.1928, 0.0715], ["H", "2i", 0.4737, 0.0132, 0.2722], ["Zn", "2i", 0.2562, 0.5726, 0.9252], ["C", "2i", 0.026, 0.3447, 0.4742], ["C", "2i", 0.143, 0.5642, 0.5107], ["C", "2i", 0.1832, 0.0161, 0.1525], ["C", "2i", 0.3091, 0.3809, 0.3885], ["C", "2i", 0.3554, 0.012, 0.9117], ["C", "2i", 0.4765, 0.0528, 0.1363], ["P", "2i", 0.0755, 0.2399, 0.0468], ["P", "2i", 0.4467, 0.5251, 0.256], ["O", "2i", 0.0276, 0.2807, 0.8689], ["O", "2i", 0.0719, 0.7643, 0.8363], ["O", "2i", 0.1909, 0.3527, 0.0584], ["O", "2i", 0.2503, 0.9485, 0.5489], ["O", "2i", 0.3723, 0.6184, 0.0782], ["O", "2i", 0.3952, 0.6033, 0.7323], ["O", "2i", 0.4645, 0.6584, 0.3182]], "relaxed_in": "r²SCAN+rVV10", "starting_structure": "a measured one from the Crystallography Open Database"}, "values": {"refractive_index_at_long_wavelengths": 1.62, "electronic_permittivity": 2.62, "refractive_index_at_589_nm": 1.63, "refractive_index_at_589_nm_by_polarisation": {"at 31° from b": 1.62, "at 48° from c": 1.63, "at 35° from a": 1.64}, "birefringence_at_long_wavelengths": 0.018, "birefringence_at_589_nm": 0.019, "abbe_number": 73, "onset_of_direct_absorption_at_1_per_μm_eV": 7.18, "onset_above_band_gap_eV": 0.35, "onset_of_direct_absorption_at_10_per_μm_eV": 7.78, "direct_absorption_at_589_nm_per_μm": 0, "efficiency_of_an_ideal_solar_cell_0.5_μm_thick_by_direct_absorption_percent": 0.0}, "ground_state": {"method": "r²SCAN+rVV10", "program": "dft", "energy_above_hull_meV_per_atom": 131, "magnetic_order": "none"}, "notes_on_the_results": {"notes": ["Every transition is moved up by 1.29 eV, which makes the least direct gap 7.00 eV, as in HSE06. The band gap in HSE06 is 6.84 eV, and without phonons nothing is absorbed between the two.", "The transition across r²SCAN+rVV10's least direct gap, at a point near k = (−0.17, 0.11, 0.12), is weak: its Kane energy 2|p|²/m is 0.14 eV, as a mean over polarisations. The first transition at that point whose mean Kane energy is 1 eV or more lies 2.81 eV higher.", "Some polarisation reaches 1 per μm at 7.03 eV, and at 7.34 eV all of them do, a spread of 0.31 eV. The first polarisation lies at 8° from b and the last at 18° from a, 85° apart."]}, "run_times": {"this_property": ["HSE06 single point with band energies (68 atoms, 12 k-points, bands at 7 k-points): 56 s on 16 vCPUs (AMD EPYC).", "r²SCAN+rVV10 single point with independent-particle optics, 2 runs (68 atoms, 36 k-points): 48 s (1 k-point for the optics, 110 empty bands) and 13 min (156 empty bands, k·p interpolation between the k-points) on 16 vCPUs (AMD EPYC).", "Together these used 4.0 vCPU-hours."]}}